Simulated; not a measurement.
{"formula": "Ca5PdO6", "space_group": "C2/m", "property": "magnetic ground state among collinear orders", "method": {"name": "r²SCAN", "program": "dft", "known_error": "On insulators without a U in our tests, it told rightly whether a magnet has a net moment or is an antiferromagnet in 124 of 135, missed measured ordered moments by 0.4 μB on average, and gave an order to 9 of 22 that really have none. Its competing phases and elements may have used any of our builds. Put on one zero, their energies agreed within 0.13 meV per atom in nine of ten, but about one magnetic run in fifty ended in another state."}, "notes": ["The moments are spins alone, and a site's is that within a sphere whose radius is about 0.4 of its atom's shortest bond.", "A label such as O1 counts that element's sites, in the structure's order."], "caution": "Some of these results are doubtful; see the notes after them.", "structure": {"cell": {"a": 5.809, "b": 10.059, "c": 5.798, "beta": 109.43}, "sites": [["Ca", "2a", 0, 0, 0], ["Ca", "4g", 0, 0.3367, 0], ["Ca", "4h", 0, 0.1673, 0.5], ["Pd", "2d", 0, 0.5, 0.5], ["O", "4i", 0.2493, 0, 0.7504], ["O", "8j", 0.2489, 0.1671, 0.2481]], "relaxed_in": "r²SCAN", "starting_structure": "a calculated one from the Alexandria database"}, "values": {"magnetic_order": "antiferromagnetic", "kind_of_order_is_decided_in_this_method": true, "net_moment_μB_per_formula_unit": 0.0, "site_moments_μB": {"Pd": [1.24, -1.24], "O1": [0.12, -0.12], "O2": [0.12, -0.12]}, "list_of_orders": [{"order": "the ground state's order (spins opposed in 1/4 of the Pd–Pd pairs at 5.81 Å and all at 6.70 Å)", "energy_meV_per_magnetic_atom": -2.9}, {"order": "spins opposed in half of the Pd–Pd pairs at 5.81 Å and all at 6.70 Å", "energy_meV_per_magnetic_atom": -2.7}, {"order": "spins opposed in 3/4 of the Pd–Pd pairs at 5.81 Å and all at 6.70 Å", "energy_meV_per_magnetic_atom": -2.5}, {"order": "parallel spins", "energy_meV_per_magnetic_atom": 0}]}, "ground_state": {"method": "r²SCAN", "program": "dft", "energy_above_hull_meV_per_atom": 86}, "notes_on_the_results": {"notes": ["By their coarse meshes of k-points, the list's energies can be several meV off.", "Spins are opposed in 1/4 of the Pd–Pd pairs at 5.81 Å and in all at 6.70 Å. The spins form alternating (001) layers, 5.5 Å apart.", "This is the lowest state found from seven collinear starts. The list's distances and energies, per Pd, are from rougher runs with fewer k-points, on the structure relaxed from parallel spins. With the full k-points, and relaxed only where that promised a gain, this state lies 3.0 meV per Pd below parallel spins. Relaxing this order promised next to no gain, so its structure is the one to which the parallel start relaxed. The list leaves out further states, from 0.0 up.", "Without a U, the gap in r²SCAN of a compound with moments on an open d shell can be several times too narrow."]}}